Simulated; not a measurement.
{"formula": "NaSb2F7·H2O", "space_group": "P2_1/c", "property": "electric field gradients and quadrupole couplings", "method": {"name": "r²SCAN", "program": "dft", "known_error": "In our tests on 74 crystals, 83 quadrupole couplings of various elements lay typically 10% from the measured ones, and within 25% four times in five, though small ones can be far off."}, "notes": ["The gradients are for atoms at rest. Vzz is the tensor's principal value of largest size. A coupling is the size of eQVzz/h, for the isotope's tabulated quadrupole moment Q (Stone, IAEA, INDC(NDS)-0833, 2021). A site's number counts its element's sites in the structure's order.", "Spin–orbit coupling is left out, which can move the gradients at and beside Sb. In our tests it moved some heavy elements' by next to nothing, and Bi's in Bi₂Se₃ by over half.", "Our tests had no ²H. Where water or a CH₃, NH₃ or NH₄ group turns, a measured coupling is an average, and can be far smaller.", "The remaining notes are on the crystal's structure and ground state.", "The gap of a halide in r²SCAN is typically 25 to 35% too narrow, by our tests."], "caution": "Some of these results are doubtful; see the notes after them.", "structure": {"cell": {"a": 5.338, "b": 9.457, "c": 13.517, "beta": 96.22}, "sites": [["Na", "4e", 0.2383, 0.0615, 0.4249], ["Sb", "4e", 0.2161, 0.6638, 0.5236], ["Sb", "4e", 0.3779, 0.2006, 0.7086], ["O", "4e", 0.0623, 0.5035, 0.2127], ["H", "4e", 0.0388, 0.531, 0.7367], ["H", "4e", 0.1571, 0.5835, 0.2437], ["F", "4e", 0.008, 0.1766, 0.8727], ["F", "4e", 0.0915, 0.6461, 0.9888], ["F", "4e", 0.1061, 0.1035, 0.0615], ["F", "4e", 0.2953, 0.7137, 0.3199], ["F", "4e", 0.425, 0.5445, 0.7289], ["F", "4e", 0.4299, 0.1025, 0.5812], ["F", "4e", 0.4667, 0.7131, 0.1349]], "relaxed_in": "r²SCAN", "starting_structure": "a calculated one from the Materials Project"}, "values": {"sites": {"Na": {"Vzz_1e21_V_per_m2": 0.53, "asymmetry": 0.97, "isotope": "23Na", "quadrupole_coupling_size_MHz": 1.32, "highest_NQR_line_MHz": 0.757}, "Sb1": {"Vzz_1e21_V_per_m2": -37.4, "asymmetry": 0.15, "Vzz_axis": "at 39° to its shortest bond (to F)", "isotope": "121Sb", "quadrupole_coupling_size_MHz": 491, "highest_NQR_line_MHz": 147}, "Sb2": {"Vzz_1e21_V_per_m2": -34.9, "asymmetry": 0.06, "Vzz_axis": "at 40° to its shortest bond (to F)", "isotope": "121Sb", "quadrupole_coupling_size_MHz": 458, "highest_NQR_line_MHz": 137}, "O": {"Vzz_1e21_V_per_m2": -12.0, "asymmetry": 0.92, "isotope": "17O", "quadrupole_coupling_size_MHz": 7.41, "highest_NQR_line_MHz": 1.99}, "H1": {"Vzz_1e21_V_per_m2": 3.88, "asymmetry": 0.1, "isotope": "2H", "quadrupole_coupling_size_MHz": 0.268, "highest_NQR_line_MHz": 0.208}, "H2": {"Vzz_1e21_V_per_m2": 3.5, "asymmetry": 0.1, "isotope": "2H", "quadrupole_coupling_size_MHz": 0.242, "highest_NQR_line_MHz": 0.187}, "F1": {"Vzz_1e21_V_per_m2": 12.8, "asymmetry": 0.19}, "F2": {"Vzz_1e21_V_per_m2": 12.1, "asymmetry": 0.13}, "F3": {"Vzz_1e21_V_per_m2": 8.93, "asymmetry": 0.37}, "F4": {"Vzz_1e21_V_per_m2": 10.3, "asymmetry": 0.17}, "F5": {"Vzz_1e21_V_per_m2": 12.4, "asymmetry": 0.09}, "F6": {"Vzz_1e21_V_per_m2": 10.7, "asymmetry": 0.19}, "F7": {"Vzz_1e21_V_per_m2": 7.25, "asymmetry": 0.62}}}, "ground_state": {"method": "r²SCAN", "program": "dft", "energy_above_hull_meV_per_atom": 0, "magnetic_order": "none"}, "notes_on_the_results": {"notes": ["By Löwdin's projections, Sb1's p orbital along the axis of Vzz holds 0.69 electrons, and the two across it 0.42 each on average; Sb2's p orbital along the axis of Vzz holds 0.66 electrons, and the two across it 0.42 each on average. These counts move charge from anions to cations, so they compare only between sites with like neighbours, and to about 0.03 electron. In our tests such counts followed large changes of a gradient, but not always those of about 10%.", "Where the asymmetry is near 1, Vzz's sign and axis say little."]}, "run_times": {"this_property": ["r²SCAN single point with electric field gradients (52 atoms, 72 k-points): 27 s on 16 vCPUs (AMD EPYC).", "r²SCAN single point (52 atoms, 72 k-points): 47 s on 16 vCPUs (AMD EPYC).", "Together these used 20 vCPU-minutes."]}}